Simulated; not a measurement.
{"material": "amorphous Zr₆₆.₇Fe₃₃.₃", "nominal_atomic_percent": {"Fe": 33.3, "Zr": 66.7}, "how_its_cells_were_made": "The learned potential PET-OMat-S 1.0 cooled 6 melts of about 99 atoms (starting temperature 1600 to 1900 K) at 13 to 15 K/ps, with its pressure corrected to DFT's, to 45% of their starting temperature, and then to 300 K in a few ps. VASP, in r²SCAN at one k-point, with collinear spin from a ferromagnetic start, then relaxed each glass's atoms and volume at 0 K. So fast a quench leaves more disorder than a real glass has, and the composition may really crystallise or unmix.", "cell": "Number 3 of 6. One cell's values scatter about the glass's.", "atoms_in_the_cell": {"Fe": 33, "Zr": 66}, "structure": {"method": "A learned potential's quench, relaxed in r²SCAN by VASP.", "cubic_cell_side_angstrom": 12.388, "positions_angstrom": {"Fe": [[4.96, 3.56, 12.25], [4.2, 11.84, 6.06], [5.27, 8.15, 11.62], [3.9, 6.84, 2.91], [9.03, 9.72, 9.82], [1.05, 2.4, 0.92], [2.83, 5.63, 9.28], [11.2, 0.35, 5.68], [6.42, 0.62, 4.39], [8.71, 1.74, 2.43], [9.12, 9.2, 4.77], [7.75, 1.57, 9.54], [4.64, 11.47, 8.54], [7.69, 6.19, 9.05], [12.28, 11.1, 11.53], [7.07, 10.03, 3.61], [0.54, 7.42, 0.85], [2.31, 4.39, 4.17], [4.9, 9.27, 7.59], [2.35, 6.78, 4.75], [0.01, 10.7, 6.47], [0.86, 4.96, 0.5], [11.15, 2.51, 7.11], [12.17, 3.71, 11.3], [7.39, 5.46, 6.08], [2.05, 1.79, 2.97], [4.28, 3.75, 8.78], [12.15, 6.24, 8.13], [3.57, 10.74, 1.08], [1.63, 6.08, 2.54], [12.0, 9.6, 1.47], [1.23, 8.98, 5.26], [5.27, 3.73, 6.6]], "Zr": [[10.74, 6.06, 0.98], [0.08, 1.21, 11.24], [2.5, 12.04, 10.4], [2.23, 9.02, 2.69], [0.06, 5.4, 5.59], [9.79, 10.58, 7.3], [7.95, 7.08, 11.92], [7.85, 1.03, 12.06], [0.45, 3.8, 8.7], [7.58, 3.94, 11.74], [2.44, 10.59, 7.54], [10.06, 7.66, 9.13], [5.29, 5.68, 10.49], [0.62, 6.65, 10.56], [5.82, 5.72, 1.29], [3.2, 3.98, 1.8], [5.17, 6.55, 7.37], [8.41, 4.64, 2.34], [1.96, 7.49, 7.43], [12.37, 4.03, 2.82], [2.61, 3.51, 11.02], [5.45, 8.87, 1.61], [12.39, 9.73, 9.22], [10.79, 8.82, 11.85], [1.76, 11.89, 4.77], [9.05, 8.77, 2.21], [10.47, 2.8, 0.62], [7.28, 3.08, 4.88], [2.73, 4.52, 6.73], [10.21, 11.78, 1.06], [7.16, 3.86, 8.45], [4.09, 8.91, 5.2], [6.06, 2.49, 2.11], [5.26, 1.69, 10.26], [6.8, 11.82, 1.76], [2.92, 1.5, 7.93], [10.02, 2.51, 9.75], [4.0, 2.05, 4.79], [7.21, 11.56, 9.05], [5.9, 1.27, 7.15], [10.21, 5.18, 10.53], [8.0, 7.94, 6.83], [9.53, 6.31, 4.52], [12.26, 0.35, 8.21], [8.93, 1.23, 7.13], [10.16, 3.14, 4.71], [6.74, 7.43, 4.06], [7.88, 10.1, 12.03], [11.34, 8.14, 6.39], [6.66, 8.61, 9.47], [0.8, 2.36, 5.53], [4.47, 11.56, 3.36], [6.61, 10.69, 6.06], [1.8, 9.43, 11.96], [10.06, 11.88, 10.24], [11.49, 10.47, 3.96], [3.14, 6.69, 0.1], [1.23, 11.87, 1.39], [11.7, 1.06, 3.06], [11.97, 7.56, 3.35], [3.55, 8.5, 9.73], [9.92, 4.99, 7.38], [8.88, 12.1, 4.25], [5.04, 10.88, 11.4], [4.94, 5.11, 4.41], [3.77, 1.04, 0.67]]}}, "density": {"method": "The volume that VASP's r²SCAN gave after the learned potential's quench.", "known_error": "Against 31 measured amorphous metals it was 3% high on average, and its root-mean-square error in a change was 9%.", "g_per_cm3": 6.87}}